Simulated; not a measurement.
{"formula": "Rb2CeUN4", "space_group": "P2/m", "property": "band gap", "method": {"name": "HSE06, without phonons or spin–orbit coupling, but for the values that name the coupling", "program": "dft", "known_error": "In our three tests on gaps that end in an empty f level, HSE06 without spin–orbit coupling lay 0 to 1.1 eV above the measured optical gap."}, "notes": ["HSE06's band edges were sought on its k-mesh, at points where the ground state's bands lie at or near their edges, and where its own levels pointed to a narrower gap. So a place that symmetry doesn't fix is usually taken from those bands, and is only rough.", "The change that spin–orbit coupling makes to the gap is from HSE06 made self-consistent with it.", "Coordinates of k are in the reciprocal axes of the conventional cell.", "The remaining notes are on the crystal's structure and ground state.", "In our tests against measurement, r²SCAN bound U₂N₃ too strongly, by 0.12 to 0.15 eV per atom, though it had UN's formation energy right."], "structure": {"cell": {"a": 6.145, "b": 3.609, "c": 6.957, "beta": 106.66}, "sites": [["Rb", "1a", 0, 0, 0], ["Rb", "1e", 0.5, 0.5, 0], ["Ce", "1f", 0, 0.5, 0.5], ["U", "1g", 0.5, 0, 0.5], ["N", "2m", 0.2489, 0, 0.6522], ["N", "2n", 0.2959, 0.5, 0.345]], "relaxed_in": "r²SCAN", "starting_structure": "a calculated one from the Alexandria database"}, "values": {"band_gap_eV": 2.55, "gap_type": "indirect", "valence_top_at": "Γ", "conduction_bottom_at": "zone-boundary point k = (0, 0, 0.5)", "least_direct_gap_eV": 2.75, "least_direct_gap_at": "near k = (0.07, 0, 0.23)", "band_gap_with_spin_orbit_eV": 2.32, "least_direct_gap_with_spin_orbit_eV": 2.52}, "ground_state": {"method": "r²SCAN", "program": "dft", "energy_above_hull_meV_per_atom": 0, "band_gap_eV": 1.23, "band_gap_with_spin_orbit_eV": 1.04, "magnetic_order": "none"}, "run_times": {"this_property": ["HSE06 single point with band energies, 2 runs (8 atoms): 36 s (45 k-points, bands at 2 k-points) and 2.4 min (120 k-points, bands at 6 k-points) on 16 vCPUs (Intel Xeon).", "HSE06+SOC single point with band energies (8 atoms, 45 k-points, bands at 2 k-points): 83 s on 16 vCPUs (AMD EPYC).", "Together these used 70 vCPU-minutes."]}}